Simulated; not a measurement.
{"formula": "YAgAs2", "space_group": "P4/nmm", "property": "Bader charges", "method": {"name": "r²SCAN, with Bader's analysis of the density", "program": "our DFT code", "known_error": "In our tests on over 100 crystals, our DFT code's and VASP's mean charges of an element differed by 0.01 e in the median, and by about 0.3 e at most, in perchlorates, where our DFT code's match a calculation with all the electrons."}, "notes": ["Sites are numbered by element in the order of the structure's list, and are given only where an element's atoms differ by 0.05 e or more.", "A Bader charge is not an oxidation state: in a salt it's usually smaller, and in an alloy it also counts how the atoms share the space.", "Our own script averages the atoms' charges, and gives any maximum of the density on a bond between two like atoms of a non-metal or metalloid to those atoms.", "Electrons between the atoms, as in an electride, count as an atom's unless the density has a maximum there."], "structure": {"origin_choice": 2, "cell": {"a": 3.953, "c": 10.501}, "sites": [["Y", "2c", 0.25, 0.25, 0.2764], ["Ag", "2a", 0.75, 0.25, 0], ["As", "2b", 0.75, 0.25, 0.5], ["As", "2c", 0.25, 0.25, 0.815]], "relaxed_in": "r²SCAN", "starting_structure": "a calculated one from the Open Quantum Materials Database"}, "values": {"mean_charges_e": {"Y": 1.78, "Ag": 0.02, "As": -0.9}, "charges_of_unlike_sites_e": {"As1": -0.66, "As2": -1.14}, "mean_basin_volumes_Å3": {"Y": 15.2, "Ag": 17.8, "As": 24.5}}, "ground_state": {"method": "r²SCAN", "program": "our DFT code", "energy_above_hull_meV_per_atom": 49, "magnetic_order": "none"}, "run_times": {"this_property": ["Our DFT code, r²SCAN single point with Bader charges (8 atoms, 588 k-points): 18 s on 4 vCPUs (Intel Xeon)."]}}